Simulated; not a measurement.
{"film": "amorphous SiBCN with 8% H", "guest": "Mn", "method": "Plane-wave PAW DFT in our DFT code, at Γ, in fixed periodic cells with one added atom of the guest. Many starts were proposed by a learned potential, and r²SCAN found every structure here, with a cutoff of 330 eV, coarse grids and a held total spin. Energies are single points at those structures, with a free spin and the program's search for lower electronic states, in r²SCAN, r²SCAN+rVV10 and PBEsol at 570 eV, and in HSE06 and DD-PBE0 at 510 eV. (The cutoffs are smooth, and the program's warnings quote their upper ends, 10% higher.) Another method may prefer another site, spin or path than r²SCAN's. DD-PBE0 is PBE0 with 1/ε∞ of exact exchange, here 0.27. A full shell with a wide gap was tested for a magnetic state only in r²SCAN. There is no spin–orbit coupling, and no thermal or zero-point term. A cell's highest filled and lowest empty Kohn–Sham levels are given where they lie at the guest, shifted for its images, which can put them outside the gap.", "cells": "The film is modelled by 5 periodic cells, with no surface, which were chosen from 12 for a low energy and a wide gap. Each was built from chosen groups, with no dangling bond, by Wooten, Winer and Weaire's bond switching on our own rough springs, at a chosen 2.3 g/cm³, so its chemistry is assumed, and a deposited film has more defects. The learned potential PET-MAD-S 1.6 then relaxed each, with or without a brief anneal, and kept whichever of 20 or more local disturbances lowered it, and r²SCAN+rVV10 relaxed it to zero stress. This record uses 3 of them. Once relaxed, the first has a threefold Si, a twofold B and two threefold C, and the second a twofold N.", "check_against_measurements": "We found no measured energy of solution or charge level to check these against. Ten ions' bonds in silica, two silicate glasses and As₂Se₃ were a mean of 3.7% from those in X-ray absorption, and mostly too long, which missed our mark of 3%. The measured ions have compensating charges nearby, which these lack, and six are in a glass of another composition.", "known_errors": "Cells scatter by a median 0.14 eV, and in 10 trials another seed's first search moved the stablest energy by a mean of 0.15 eV (each about 6% of a typical one), and at worst by 0.65 eV. In cells four times as large, 9 energies at charge +1 moved by a mean of 0.02 eV (about 1%), 16 at +2 by 0.10 eV (2%), and 10 at higher charges by 0.25 eV (5%), and at worst by 0.53 eV. About a tenth of charged sites have a potential that is centred away from the guest, and can be further off. VASP's r²SCAN, at the same structures, differed from 21 energies of solution by a mean of 0.04 eV (1.5%). A search twice as hard found a site over 0.1 eV lower for 16 of 81 charges, and ended that much higher for 3. Real films have rarer and deeper sites, and other defects, than a few small cells do, and their density may differ.", "film_alone": {"atoms_in_a_cell": {"Si": 28, "B": 24, "N": 54, "C": 8, "H": 10}, "density_g_per_cm3": 2.4, "r²SCAN_permittivity_at_Γ_as_a_median_of_three_cells": {"static": 6.78, "optical": 3.76}, "gap_at_Γ_eV": {"r²SCAN": 2.57, "r²SCAN+rVV10": 2.55, "PBEsol": 2.1, "HSE06": 3.32, "DD-PBE0": 4.23}, "flaws_summed_over_these_cells": {"Si with 3 bonds": 1, "Si with 5 bonds": 1, "B with 2 bonds": 1, "N with 4 bonds": 4, "C with 3 bonds": 2, "N with 2 bonds": 1, "B with 4 bonds": 2}}, "definitions": "An energy of solution is that of moving one atom from its own crystal (Mn started in its antiferromagnetic tetragonal (γ) form, which in r²SCAN and r²SCAN+rVV10 slides to bcc, relaxed in each semilocal method on a dense mesh), or from the vacuum, to the lowest site found in a cell. Any electrons go to or from the middle of that method's gap. A real contact sets another Fermi level, and each eV higher adds the charge × 1 eV, so a negative energy needn't mean that the metal dissolves. A charge is the whole cell's, and needn't be the guest's oxidation state. Its images are corrected by Kumagai and Oba's scheme. Charges from 0 to +4 were tried. A learned potential relaxed over 100 starts in a cell, in its voids and its bonds, and at each charge r²SCAN relaxed the lowest few and some others. In cell 2 r²SCAN also started from low sites found there for Mg. The guest replaces no atom, so a slow reaction with the film could end lower. A charge has values only if r²SCAN leaves no loose electron, hole or spin in the film in at least half of the cells, though the film's own bonds may take up or give a pair of electrons. A level under 0 or over the gap lies in a band. Two of the film's atoms count as bonded up to 0.33 Å over their covalent radii's sum, unless both are Si, Ge, B or P and they share two or more N, O or C neighbours. A bond is listed as broken or made only if their distance also changes by over 0.5 Å, and a metal's contacts with metals, Si or Ge aren't listed.", "stablest_charge_at_mid-gap": {"r²SCAN": "0", "r²SCAN+rVV10": "0", "PBEsol": "0", "HSE06": "0", "DD-PBE0": "0"}, "its_mean_energy_of_solution_eV": {"from_its_crystal": {"r²SCAN": -1.04, "r²SCAN+rVV10": -1.13, "PBEsol": 0.04}, "from_the_free_atom": {"r²SCAN": -4.27, "r²SCAN+rVV10": -4.58, "PBEsol": -4.51, "HSE06": -3.69, "DD-PBE0": -3.69}}, "references'_moments_μB": {"the_free_atom": 5.0, "an_atom_of_its_crystal": {"r²SCAN": 3.7, "r²SCAN+rVV10": 3.7, "PBEsol": 0.9}}, "mean_charge_levels_over_the_valence_edge_eV": {"r²SCAN": {"+1/0": 0.24}, "r²SCAN+rVV10": {"+3/+2": -0.24, "+2/+1": 0.11, "+1/0": 0.26}, "PBEsol": {"+3/+2": -0.53, "+2/0": 0.23}, "HSE06": {"+3/+2": 0.29, "+2/0": 0.76}, "DD-PBE0": {"+3/+2": 0.77, "+2/0": 1.23}}, "methods_agree_on": {"the_stablest_charge": true, "the_sign_from_its_crystal": false, "the_sign_from_the_free_atom": true}, "by_charge": {"0": {"mean_from_its_crystal_eV": {"r²SCAN": -1.04, "r²SCAN+rVV10": -1.13, "PBEsol": 0.04}, "mean_from_the_free_atom_eV": {"r²SCAN": -4.27, "r²SCAN+rVV10": -4.58, "PBEsol": -4.51, "HSE06": -3.69, "DD-PBE0": -3.69}, "r²SCAN_lowest_sites": {"cell 1": {"from_its_crystal_eV": -0.77, "film's_bonds_changed": {"broken": {"Si–N": 4}, "made": {"Si–C": 1, "Si–N": 2}}, "neighbours_Å": "N 2.01, N 2.06, N 2.15, N 2.16, Si 2.67", "guest's_Bader_charge_e": 1.34, "cell's_moment_μB": 5.0, "guest's_Hirshfeld_moment_μB": 4.2, "highest_filled_level": {"over_the_film's_valence_edge_eV": 0.49, "share_on_the_guest": 0.36}}, "cell 2": {"from_its_crystal_eV": -2.14, "film's_bonds_changed": {"broken": {"Si–N": 3, "B–N": 1, "N–H": 1}, "made": {"Si–N": 2, "Si–B": 1, "B–N": 1, "N–H": 1}}, "neighbours_Å": "N 2.00, N 2.05, N 2.43, N 2.47", "guest's_Bader_charge_e": 1.37, "cell's_moment_μB": 5.0, "guest's_Hirshfeld_moment_μB": 4.56, "lowest_empty_level": {"over_the_film's_valence_edge_eV": 2.55, "share_on_the_guest": 0.52}, "atoms_within_3.6_Å_of_the_guest_xyz": "N 0.13 -1.61 1.17; N -1.18 1.53 -0.71; N 1.54 1.88 -0.05; N 1.89 -0.62 -1.46; H 0.71 2.39 -0.36; B 1.04 -2.61 0.72; H 1.48 -0.75 -2.39; Si 2.54 1.03 -1.26; Si -2.46 1.96 0.34; B 2.06 2.29 1.22; B -1.29 0.99 2.91; Si -0.95 -2.16 2.37; N -2.30 1.46 1.97; N 2.52 -2.31 0.67; Si -1.57 2.20 -2.23"}, "cell 3": {"from_its_crystal_eV": -0.22, "film's_bonds_changed": {"broken": {"N–H": 1}, "made": {"B–H": 1}}, "neighbours_Å": "H 1.92, N 2.02, N 2.14, N 2.18, N 2.44", "guest's_Bader_charge_e": 1.38, "cell's_moment_μB": 5.0, "guest's_Hirshfeld_moment_μB": 4.38, "atoms_within_3.6_Å_of_the_guest_xyz": "H 1.10 0.75 1.38; N 0.08 0.92 -1.79; N 1.12 -1.82 0.04; N -1.26 0.95 1.50; N -2.38 -0.45 -0.29; B 0.08 -2.44 0.88; Si -2.44 1.25 0.25; N -0.40 -1.68 -2.40; Si 0.12 -0.17 -3.06; B 1.92 1.62 1.76; Si 0.90 -2.50 -1.63; Si -0.40 2.50 -1.84; N -1.79 2.49 -0.77; Si -2.57 -1.86 0.81; B -2.20 0.22 2.46; N -1.98 -1.24 2.39; B 2.55 -2.18 0.39; B 1.97 2.68 -0.63; C -1.27 -3.12 0.54; Si -0.59 2.24 2.51; N 2.64 2.15 0.52"}}}, "+1": {"mean_from_its_crystal_eV": {"r²SCAN": 0.0, "r²SCAN+rVV10": -0.11, "PBEsol": 0.89}, "mean_from_the_free_atom_eV": {"r²SCAN": -3.23, "r²SCAN+rVV10": -3.57, "PBEsol": -3.66, "HSE06": -2.64, "DD-PBE0": -2.63}, "r²SCAN_lowest_sites": {"cell 1": {"from_its_crystal_eV": 0.17, "charge_correction_in_that_eV": 0.22, "film's_bonds_changed": {"broken": {"Si–N": 4}, "made": {"Si–C": 1, "Si–N": 2}}, "neighbours_Å": "N 1.94, N 1.98, N 2.09, N 2.22, Si 2.64", "guest's_Bader_charge_e": 1.47, "cell's_moment_μB": 4.0, "guest's_Hirshfeld_moment_μB": 3.7, "lowest_empty_level": {"over_the_film's_valence_edge_eV": 0.35, "share_on_the_guest": 0.35}}, "cell 2": {"from_its_crystal_eV": -0.72, "charge_correction_in_that_eV": 0.28, "film's_bonds_changed": {"broken": {"Si–N": 3, "B–N": 1, "N–H": 1}, "made": {"Si–N": 2, "Si–B": 1, "B–N": 1, "N–H": 1}}, "neighbours_Å": "N 2.00, N 2.06, N 2.43, N 2.44", "guest's_Bader_charge_e": 1.38, "cell's_moment_μB": 4.0, "guest's_Hirshfeld_moment_μB": 4.56, "atoms_within_3.6_Å_of_the_guest_xyz": "N 0.12 -1.61 1.17; N -1.18 1.56 -0.67; N 1.53 1.89 -0.02; N 1.88 -0.61 -1.43; H 0.70 2.40 -0.33; H 1.48 -0.73 -2.37; B 1.02 -2.63 0.73; Si 2.53 1.04 -1.22; Si -2.47 1.96 0.37; B 2.04 2.30 1.25; Si -0.94 -2.15 2.39; B -1.25 1.01 2.96; N -2.24 1.55 2.02; Si -1.57 2.21 -2.19; N 2.50 -2.33 0.68"}, "cell 3": {"from_its_crystal_eV": 0.53, "charge_correction_in_that_eV": 0.31, "film's_bonds_changed": {"broken": {"Si–N": 2}, "made": {"Si–N": 1, "B–N": 1}}, "neighbours_Å": "N 2.28, N 2.30, N 2.40, B 2.43, N 2.50, N 2.60, Si 2.77, Si 2.80", "guest's_Bader_charge_e": 1.29, "cell's_moment_μB": 4.0, "guest's_Hirshfeld_moment_μB": 4.31}}}, "+2": {"mean_from_its_crystal_eV": {"r²SCAN+rVV10": 1.05, "PBEsol": 1.68}, "mean_from_the_free_atom_eV": {"r²SCAN+rVV10": -2.4, "PBEsol": -2.87, "HSE06": -1.9, "DD-PBE0": -1.92}, "r²SCAN_lowest_sites": {"cell 1": {"from_its_crystal_eV": 0.94, "charge_correction_in_that_eV": 0.82, "film's_bonds_changed": {"broken": {"Si–N": 1, "B–C": 1}, "made": {"Si–N": 1, "B–N": 1, "C–N": 1}}, "neighbours_Å": "C 2.09, N 2.20, N 2.31, Si 2.39, Si 2.55", "guest's_Bader_charge_e": 0.77, "cell's_moment_μB": 3.0, "guest's_Hirshfeld_moment_μB": 3.28, "highest_filled_level": {"over_the_film's_valence_edge_eV": -0.54, "share_on_the_guest": 0.49}, "lowest_empty_level": {"over_the_film's_valence_edge_eV": 1.29, "share_on_the_guest": 0.28}}, "cell 2": {"charge_correction_in_that_eV": 1.11, "film's_bonds_changed": {"broken": {"Si–N": 1, "B–C": 1, "B–N": 1}, "made": {"B–N": 3}}, "neighbours_Å": "N 2.12, N 2.12, N 2.20, N 2.36", "guest's_Bader_charge_e": 1.39, "cell's_moment_μB": 5.0, "guest's_Hirshfeld_moment_μB": 4.51, "lowest_empty_level": {"over_the_film's_valence_edge_eV": 1.02, "share_on_the_guest": 0.49}}, "cell 3": {"from_its_crystal_eV": 0.78, "charge_correction_in_that_eV": 1.02, "film's_bonds_changed": "none", "neighbours_Å": "N 2.03, N 2.09, N 2.15, N 2.39", "guest's_Bader_charge_e": 1.37, "cell's_moment_μB": 5.0, "guest's_Hirshfeld_moment_μB": 4.51}}}, "+3": {"mean_from_its_crystal_eV": {"r²SCAN": 2.67, "r²SCAN+rVV10": 2.57, "PBEsol": 3.26}, "mean_from_the_free_atom_eV": {"r²SCAN": -0.55, "r²SCAN+rVV10": -0.88, "PBEsol": -1.29, "HSE06": -0.53, "DD-PBE0": -0.56}, "r²SCAN_lowest_sites": {"cell 1": {"from_its_crystal_eV": 2.62, "charge_correction_in_that_eV": 1.98, "film's_bonds_changed": {"broken": {"Si–N": 1, "B–C": 1}, "made": {"Si–N": 1, "B–N": 1, "C–N": 1}}, "guest's_Bader_charge_e": 1.05, "cell's_moment_μB": 4.0, "guest's_Hirshfeld_moment_μB": 4.0, "lowest_empty_level": {"over_the_film's_valence_edge_eV": -0.07, "share_on_the_guest": 0.6}}, "cell 2": {"from_its_crystal_eV": 2.8, "charge_correction_in_that_eV": 2.1, "film's_bonds_changed": {"broken": {"Si–N": 1, "B–C": 1, "B–N": 1}, "made": {"B–N": 2}}, "neighbours_Å": "N 2.12, N 2.13, N 2.19, N 2.38", "guest's_Bader_charge_e": 1.4, "cell's_moment_μB": 4.0, "guest's_Hirshfeld_moment_μB": 4.51, "lowest_empty_level": {"over_the_film's_valence_edge_eV": 0.63, "share_on_the_guest": 0.48}, "atoms_within_3.6_Å_of_the_guest_xyz": "N -0.38 1.86 -0.93; N 1.31 0.00 1.67; N -1.03 -1.58 -1.11; N -2.37 0.26 -0.03; B 1.52 -1.46 1.52; H 0.16 2.12 -1.76; Si -2.06 1.44 -1.27; B -0.29 2.79 0.25; H -0.60 -2.51 -1.19; H -2.64 0.66 0.86; Si -2.50 -1.45 -0.09; N 2.25 -1.83 0.29; B 0.70 0.91 2.69; N -1.26 2.42 1.29; Si 2.50 1.43 1.47; Si -1.59 -1.07 -2.73; N 2.57 2.15 -0.09; N -2.45 -2.03 1.51; N -2.07 0.63 -2.79; B -1.46 -0.15 3.22; N -0.50 0.88 3.41"}, "cell 3": {"from_its_crystal_eV": 2.6, "charge_correction_in_that_eV": 2.01, "film's_bonds_changed": "none", "neighbours_Å": "N 2.03, N 2.10, N 2.15, N 2.40", "guest's_Bader_charge_e": 1.38, "cell's_moment_μB": 4.0, "guest's_Hirshfeld_moment_μB": 4.51, "atoms_within_3.6_Å_of_the_guest_xyz": "N -0.49 1.95 -0.30; N -0.15 -1.94 0.77; N -0.26 -1.20 -1.77; N -2.38 0.26 -0.04; H 0.11 2.26 -1.06; B -1.83 1.40 -0.99; Si -0.82 -2.55 -0.78; B -2.37 0.39 1.45; B 1.24 -2.47 0.58; C 2.05 -1.80 -0.78; B 1.06 -1.83 -2.05; B -1.01 -0.48 -2.83; N -1.61 0.75 -2.47; B 3.08 -0.56 -0.66; N -2.17 -0.81 2.26; H 1.07 1.81 2.53; Si -1.22 -2.26 2.09; Si -0.10 3.20 0.96; N 1.26 2.60 1.91"}}}}, "charges_with_no_value": {"+4": "In r²SCAN much of the spin lies in the film, away from the guest, in most or all of the cells."}, "doubts": ["Some of these results are doubtful; see the notes after them."], "notes_on_the_results": {"doubts": ["No lower charge than the stablest was tried.", "At charge 0 in cell 1, the guest binds to or undoes a flaw of the cell's own (N with 4 bonds, Si with 3 bonds, Si with 5 bonds), which may hold some of the charge, and may be rarer in a real film.", "At charge 0, the cells' sites rank quite differently in PBEsol than in r²SCAN, so the mean there is probably too high, and its levels unsure.", "At charge +1 in cell 1, the guest binds to or undoes a flaw of the cell's own (N with 4 bonds, Si with 3 bonds, Si with 5 bonds), which may hold some of the charge, and may be rarer in a real film.", "At charge +1 in cell 2, in r²SCAN, r²SCAN+rVV10, PBEsol, HSE06 and DD-PBE0, a hole lies in the film, or in a new bond between its anions.", "At charge +1 in cell 3, the guest binds to or undoes a flaw of the cell's own (N with 4 bonds), which may hold some of the charge, and may be rarer in a real film.", "At charge +1, the cells' sites rank quite differently in PBEsol than in r²SCAN, so the mean there is probably too high, and its levels unsure.", "At charge +2 in cell 1, the guest binds to or undoes a flaw of the cell's own (C with 3 bonds, Si with 3 bonds), which may hold some of the charge, and may be rarer in a real film.", "At charge +2 in cell 2, the guest binds to or undoes a flaw of the cell's own (N with 2 bonds), which may hold some of the charge, and may be rarer in a real film.", "At charge +2 in cell 2, the film ends 2.03 eV lower in r²SCAN once the guest is taken out again, and that gain isn't counted.", "At charge +2, the cells' sites rank quite differently in PBEsol, HSE06 and DD-PBE0 than in r²SCAN, so the mean there is probably too high, and its levels unsure.", "At charge +3 in cell 1, the guest binds to or undoes a flaw of the cell's own (C with 3 bonds, Si with 3 bonds), which may hold some of the charge, and may be rarer in a real film.", "At charge +3 in cell 2, the guest binds to or undoes a flaw of the cell's own (N with 2 bonds, N with 4 bonds), which may hold some of the charge, and may be rarer in a real film.", "At charge +3 in cell 2, the film ends 2.03 eV lower in r²SCAN once the guest is taken out again, and that gain isn't counted.", "At charge +3 in cell 3, in r²SCAN, r²SCAN+rVV10 and PBEsol, a hole lies in the film, or in a new bond between its anions.", "At charge +3, the cells' sites rank quite differently in PBEsol than in r²SCAN, so the mean there is probably too high, and its levels unsure."]}, "run_times": ["the guest's starting places, by geometry alone, 3 runs: 10 to 13 s each on 4 vCPUs (AMD EPYC 9755).", "relaxations with a learned potential, and not DFT, 30 runs (125 atoms): 4 to 27 s each on one shared H100.", "relaxations at each charge, in r²SCAN, in our DFT code, with no result as it stopped with an error: 12 s on one H100.", "relaxations at each charge, in r²SCAN at the searches' cutoff, in our DFT code (125 atoms): 4,186 s on 16 vCPUs (AMD EPYC 9755).", "single points in r²SCAN, then r²SCAN+rVV10, then PBEsol, with the search for lower states, in our DFT code, 15 runs (124 to 125 atoms): 41 to 290 s each on 8 vCPUs (AMD EPYC, AMD EPYC 9755).", "single points in HSE06, then DD-PBE0, with the search for lower states, in our DFT code, 3 runs (124 atoms): 13 to 15 s each on one H200.", "relaxations of the film with the guest taken out, in r²SCAN at the searches' cutoff, in our DFT code, 3 runs (124 atoms): 291 to 488 s each on 4 vCPUs (AMD EPYC 9755).", "single points in r²SCAN, with the search for lower states, in our DFT code, 3 runs (124 atoms): 197 to 243 s each on 8 vCPUs (AMD EPYC 9755).", "single points in HSE06, then DD-PBE0, with the search for lower states, in our DFT code, 12 runs (125 atoms): 26 to 45 s each on one H100.", "relaxations at each charge, in r²SCAN at the searches' cutoff, in our DFT code, 2 runs (125 atoms): 270 to 346 s each on one H100.", "relaxations at each charge, in r²SCAN at the searches' cutoff, in our DFT code, 5 runs (125 atoms): 170 to 1,117 s each on 4 vCPUs (AMD EPYC 9755).", "the free atom in r²SCAN, in our DFT code (1 atoms): 28 s on 8 vCPUs (AMD EPYC).", "the free atom in r²SCAN+rVV10, in our DFT code (1 atoms): 37 s on 8 vCPUs (AMD EPYC).", "the free atom in PBEsol, in our DFT code (1 atoms): 21 s on 8 vCPUs (AMD EPYC).", "the free atom in HSE06, in our DFT code (1 atoms): 31 s on 8 vCPUs (AMD EPYC).", "the free atom in DD-PBE0, in our DFT code (1 atoms): 84 s on 8 vCPUs (Intel Xeon Platinum 8259CL).", "the guest's own crystal, relaxed in r²SCAN, in our DFT code (2 atoms): 22 s on 8 vCPUs (AMD EPYC).", "the guest's own crystal, relaxed in r²SCAN+rVV10, in our DFT code (2 atoms): 30 s on 8 vCPUs (AMD EPYC).", "the guest's own crystal, relaxed in PBEsol, in our DFT code (2 atoms): 14 s on 8 vCPUs (AMD EPYC)."]}